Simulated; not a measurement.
{"formula": "K2InPu3O12", "space_group": "C2", "property": "band gap", "method": {"name": "HSE06, without phonons or spin–orbit coupling", "program": "dft", "known_error": "We have no test on such magnets, and in our tests on four magnetic dioxides of actinides HSE06 missed the measured gap by 0.3 eV on average."}, "notes": ["Spin–orbit coupling, which is left out, splits a partly filled f shell, and may change this gap markedly.", "Coordinates of k are in the reciprocal axes of the conventional cell.", "The remaining notes are on the crystal's structure and ground state.", "The crystal's structure is within 0.1 Å of space group C2/m.", "A partly filled 5f shell has several states in r²SCAN, and a calculation can end in one that is up to 0.1 eV per atom above the lowest, with another gap and another ranking of the magnetic orders. An order of the 5f electrons can distort a crystal far more here than it really does: in our tests it strained a cubic one by 3.5%.", "r²SCAN puts the filled 5f levels of plutonium too high and the empty ones too low, so the real gap may be much wider than r²SCAN's, as it was by 1.5 to 2 eV in our tests of three dioxides.", "r²SCAN can choose the wrong magnetic order, or give one to a crystal that really has none."], "caution": "The crystal's structure or ground state is in some doubt; see the notes after the results.", "values": {"band_gap_eV": 2.18, "gap_type": "direct", "valence_top_at": "zone-boundary point k = (1, 0, −0.5)", "conduction_bottom_at": "zone-boundary point k = (1, 0, −0.5)", "least_direct_gap_eV": 2.18, "band_gap_with_spin_orbit_eV": null}, "structure": {"cell": {"a": 12.818, "b": 7.925, "c": 7.582, "beta": 121.88}, "sites": [["K", "4c", 0.1728, 0, 0.3549], ["In", "2a", 0, 0.4975, 0], ["Pu", "2b", 0, 0.4973, 0.5], ["Pu", "4c", 0.25, 0.2475, 0.9999], ["O", "4c", 0.0675, 0.4973, 0.3199], ["O", "4c", 0.124, 0.3198, 0.675], ["O", "4c", 0.1241, 0.6747, 0.6752], ["O", "4c", 0.1319, 0.2984, 0.0692], ["O", "4c", 0.1319, 0.6966, 0.0694], ["O", "4c", 0.1879, 0.9975, 0.9402]], "relaxed_in": "r²SCAN", "starting_structure": "a calculated one from the Alexandria database"}, "ground_state": {"method": "r²SCAN", "program": "dft", "energy_above_hull_meV_per_atom": 120, "band_gap_eV": 0.82, "band_gap_with_spin_orbit_eV": 0.68, "magnetic_order": "ferromagnetic", "kind_of_order_is_decided_in_this_method": false}, "notes_on_the_results": {"notes": ["Both edges belong to the majority spin.", "HSE06 with spin–orbit coupling isn't set up here for magnets. The change that the coupling makes in r²SCAN would leave a gap of 2.04 eV, but what it does to this partly filled shell there needn't hold in HSE06.", "The remaining notes are on the crystal's structure and ground state.", "The crystal's relaxation began in space group R-3m with 18 atoms in the primitive cell, and didn't keep that symmetry.", "The ground state's moments on plutonium are the spins alone, without the orbital moments that spin–orbit coupling brings. The real moments on plutonium, and their order, may be quite different, or they may vanish.", "The magnetic order is undecided, since an order that lay near or below parallel spins in rougher runs has no final run on this structure."]}, "run_times": {"this_property": ["HSE06 single point with band energies, 2 runs (18 atoms, 3×3×3 k-mesh, bands at 8 k-points, spin-polarised): 9.6 to 11 min each on 16 vCPUs (Intel Xeon).", "PBEsol+U single point, 2 runs (18 atoms, 2×2×2 k-mesh, spin-polarised): 37 to 44 s each on 4 vCPUs (Intel Xeon).", "PBEsol+U search for the lowest filling of the orbitals (18 atoms, 2×2×2 k-mesh, spin-polarised, light settings): 2.2 min on 4 vCPUs (Intel Xeon).", "Together these used 5.8 vCPU-hours."]}}